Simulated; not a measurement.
{"formula": "Tb3Cu3Sb4", "space_group": "I-43d", "property": "orbital make-up of the electronic states", "method": {"name": "r²SCAN, with Löwdin's projections of the states", "program": "our DFT code", "known_error": "In our tests on 61 crystals, our DFT code and VASP agreed within 0.05 eV on a centre and 1 point on a share nine times in ten, but another choice of orbitals often changes a share by 10 to 60% of itself, and typically moves a centre by 0.1 eV, or by 0.3 for an early metal's d and 0.7 for a metal's p."}, "notes": ["Our DFT code projects the states on free atoms' orbitals, made orthogonal by Löwdin's method, and our own script averages over energy, so counts and shares are approximate.", "A shell's centre is the mean energy of the middle 80% of its filled states, over all its element's atoms, and its marks are the means around their 10% and 90% points. Its count includes its share of the bonds, so a formally empty shell has one too.", "Energies are from the valence-band top, and states are counted down to −12 eV, or −17 for Tb 5d, Sb 5s and Sb 5p. A shell may have gaps between its marks, so its centre is a mean and needn't be a level. Weight in a distant band can pull a mark far out, and the centre too.", "The shares of the highest filled and the lowest empty state are means over any states that are degenerate with them. Those within 0.3 eV can differ, since a flatter band nearby can outweigh that state.", "The rest of the states lies in shells that aren't named, such as most elements' outer s, or in no orbital, as between the atoms. Most metals' empty p shells aren't projected on, so their neighbours' counts and shares take in part of that weight.", "The d shell of Tb is wide enough to take in part of the neighbours' states, so its weight in the filled states can be too high.", "These states are calculated without spin–orbit coupling, which would split Sb 5p.", "The remaining notes are on the crystal's structure and ground state.", "Tb is calculated as trivalent, with its 4f electrons held in the core, so their moment and levels are left out. Its PAW file is pslibrary's, regenerated with an added f projector that was set by agreement with VASP.", "With spin–orbit coupling a gap in r²SCAN is usually too narrow, so it needn't be nearer the real one than the gap without.", "The ground state's values with spin–orbit coupling are our DFT code's without it, plus the changes that VASP finds in r²SCAN, since our DFT code can't add it with our PAW files that hold 4f electrons in the core."], "caution": "The crystal's structure or ground state is in some doubt; see the notes after the results.", "structure": {"cell": {"a": 9.564}, "sites": [["Tb", "12a", 0.375, 0, 0.25], ["Cu", "12b", 0.875, 0, 0.25], ["Sb", "16c", 0.0787, 0.0787, 0.0787]], "relaxed_in": "r²SCAN", "starting_structure": "a calculated one from the Materials Project"}, "values": {"filled_shells": {"Tb 5d": {"electrons_per_atom": 2.3, "centre_eV": -2.79, "lower_mark_eV": null, "upper_mark_eV": -0.7}, "Cu 3d": {"electrons_per_atom": 9.7, "centre_eV": -3.56, "lower_mark_eV": -4.3, "upper_mark_eV": -2.5}, "Sb 5s": {"electrons_per_atom": 1.6, "centre_eV": -9.54, "lower_mark_eV": -10.7, "upper_mark_eV": -5.0}, "Sb 5p": {"electrons_per_atom": 3.8, "centre_eV": -2.86, "lower_mark_eV": -5.3, "upper_mark_eV": -0.7}}, "shares_within_0.3_eV_of_the_valence_band_top_percent": {"Sb 5p": 61, "Tb 5d": 25, "Cu 3d": 6, "Sb 5s": 1, "the rest": 7}, "shares_within_0.3_eV_of_the_conduction_band_bottom_percent": {"Tb 5d": 61, "Sb 5p": 17, "Cu 3d": 8, "Sb 5s": 1, "the rest": 13}, "shares_of_the_highest_filled_state_percent": {"Sb 5p": 61, "Tb 5d": 28, "Cu 3d": 4, "Sb 5s": 1, "the rest": 6}, "shares_of_the_lowest_empty_state_percent": {"Tb 5d": 63, "Sb 5p": 14, "Cu 3d": 10, "the rest": 14}}, "ground_state": {"method": "r²SCAN", "program": "our DFT code", "energy_above_hull_meV_per_atom": 0, "magnetic_order_without_4f_moments": "none"}, "notes_on_the_results": {"notes": ["Part of Tb 5d lies far down, among the s bands, which pull its lower mark down to −7.9 eV, so that isn't given as a value.", "The remaining notes are on the crystal's structure and ground state.", "The ground state's band edges weren't searched for again with spin–orbit coupling, so its gap with that may be too wide.", "Without spin–orbit coupling, a narrow gap in r²SCAN of a compound of Sb, Te, Hg or Tl can be too wide as well as too narrow."]}, "run_times": {"this_property": ["Our DFT code, r²SCAN single point with density of states (20 atoms, 5×5×5 k-mesh, 8×8×8 k-mesh for the density of states): 59 s on 16 vCPUs (AMD EPYC)."]}}